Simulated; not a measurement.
{"formula": "Ca3Mg2Sn4", "space_group": "C2/m", "property": "electric field gradients and quadrupole couplings", "method": {"name": "r²SCAN", "program": "dft", "known_error": "In our tests on 74 crystals, 83 quadrupole couplings of various elements lay typically 10% from the measured ones, and within 25% four times in five, though small ones can be far off."}, "notes": ["The gradients are for atoms at rest. Vzz is the tensor's principal value of largest size. A coupling is the size of eQVzz/h, for the isotope's tabulated quadrupole moment Q (Stone, IAEA, INDC(NDS)-0833, 2021). A site's number counts its element's sites in the structure's order.", "Spin–orbit coupling is left out, which can move the gradients at and beside Sn. In our tests it moved some heavy elements' by next to nothing, and Bi's in Bi₂Se₃ by over half."], "caution": "Some of these results are doubtful; see the notes after them.", "values": {"sites": {"Ca1": {"Vzz_1e21_V_per_m2": 0.91, "asymmetry": 0.47, "isotope": "43Ca", "quadrupole_coupling_size_MHz": 0.896, "highest_NQR_line_MHz": 0.188}, "Ca2": {"Vzz_1e21_V_per_m2": 1.15, "asymmetry": 0.47, "isotope": "43Ca", "quadrupole_coupling_size_MHz": 1.13, "highest_NQR_line_MHz": 0.237}, "Mg": {"Vzz_1e21_V_per_m2": 0.43, "asymmetry": 0.96, "Vzz_axis": "at 78° to its shortest bond (to Sn)", "isotope": "25Mg", "quadrupole_coupling_size_MHz": 2.08, "highest_NQR_line_MHz": 0.554}, "Sn1": {"Vzz_1e21_V_per_m2": 21.3, "asymmetry": 0.13}, "Sn2": {"Vzz_1e21_V_per_m2": -21.8, "asymmetry": 0.2}}}, "structure": {"cell": {"a": 12.593, "b": 4.616, "c": 9.121, "beta": 107.09}, "sites": [["Ca", "2a", 0, 0, 0], ["Ca", "4i", 0.3896, 0, 0.2991], ["Mg", "4i", 0.3004, 0, 0.6252], ["Sn", "4i", 0.0735, 0, 0.3972], ["Sn", "4i", 0.296, 0, 0.9362]], "relaxed_in": "r²SCAN", "starting_structure": "a calculated one from the Alexandria database"}, "ground_state": {"method": "r²SCAN", "program": "dft", "energy_above_hull_meV_per_atom": 43, "magnetic_order": "none"}, "notes_on_the_results": {"notes": ["At Ca1, Ca2, Sn1 and Sn2, a coarser mesh of k-points may change the gradient by up to a quarter, or by 0.04 × 10²¹ V/m² where it is small.", "Where the asymmetry is near 1, Vzz's sign and axis say little."]}, "run_times": {"this_property": ["r²SCAN single point with electric field gradients, 2 runs (9 atoms): 17 s (810 k-points) and 29 s (1,600 k-points) on 16 vCPUs (AMD EPYC)."]}}